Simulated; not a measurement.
{"material": "amorphous Sn₇₂In₂₃Ga₅ oxide", "nominal_atomic_percent": {"Ga": 1.75, "In": 8.04, "O": 65.03, "Sn": 25.17}, "how_its_cells_were_made": "The learned potential PET-MAD-S 1.6 cooled 6 melts of about 101 atoms (starting temperature 3300 to 3800 K) at 72 to 250 K/ps, with its pressure corrected to DFT's, to 45% of their starting temperature, and then to 300 K in a few ps. VASP, in r²SCAN+rVV10 without spin, then relaxed each glass's atoms and volume at 0 K. Springs kept the hot anions from pairing. So fast a quench leaves more disorder than a real glass has, and the composition may really crystallise or unmix.", "cell": "Number 5 of 6. One cell's values scatter about the glass's.", "atoms_in_the_cell": {"Ga": 2, "In": 8, "O": 67, "Sn": 26}, "structure": {"method": "A learned potential's quench, last relaxed in r²SCAN+rVV10 by our DFT code.", "cubic_cell_side_angstrom": 10.992, "positions_angstrom": {"Ga": [[6.03, 9.2, 0.5], [9.41, 6.7, 6.64]], "In": [[2.47, 2.97, 10.1], [4.13, 0.33, 1.54], [7.53, 5.94, 1.11], [5.27, 6.38, 9.73], [5.01, 3.7, 7.53], [4.26, 7.19, 6.37], [4.8, 2.06, 4.89], [8.84, 10.25, 1.77]], "O": [[1.61, 4.3, 7.64], [5.09, 8.45, 4.44], [9.51, 4.84, 7.68], [2.41, 1.09, 0.61], [2.55, 7.73, 8.36], [9.58, 8.44, 5.62], [4.47, 3.09, 9.47], [5.84, 10.26, 2.18], [2.15, 1.25, 6.11], [8.73, 1.42, 2.18], [4.64, 5.74, 7.9], [1.21, 5.83, 1.74], [7.07, 5.17, 9.97], [10.58, 3.27, 2.56], [3.41, 1.53, 3.33], [0.2, 7.01, 4.21], [7.0, 5.88, 3.12], [10.9, 6.6, 9.67], [7.94, 9.01, 3.32], [9.74, 4.68, 10.88], [1.36, 8.26, 0.56], [5.26, 8.69, 7.37], [3.7, 7.22, 10.81], [5.34, 5.93, 5.07], [5.58, 1.89, 1.1], [1.32, 1.61, 8.88], [7.33, 2.44, 9.61], [0.07, 10.16, 6.85], [6.98, 4.06, 6.71], [2.45, 6.93, 5.37], [2.43, 9.59, 6.15], [5.41, 1.71, 6.9], [9.4, 6.06, 2.25], [6.34, 8.12, 9.91], [8.76, 1.32, 7.46], [3.48, 10.61, 8.48], [7.62, 10.31, 0.1], [7.14, 9.98, 6.12], [7.61, 3.64, 1.26], [2.97, 3.63, 1.26], [2.23, 5.05, 10.06], [2.86, 9.96, 2.68], [8.79, 9.89, 8.38], [8.78, 7.18, 10.9], [6.58, 1.0, 4.11], [1.7, 3.98, 4.07], [5.85, 3.5, 3.72], [0.59, 2.64, 0.37], [6.31, 10.68, 8.75], [0.8, 9.64, 4.13], [3.52, 6.27, 2.72], [9.62, 1.29, 10.41], [6.07, 7.56, 1.45], [4.29, 9.83, 0.02], [10.18, 8.48, 2.08], [5.09, 5.04, 0.49], [9.33, 0.28, 4.6], [1.16, 10.04, 9.55], [8.59, 6.07, 5.13], [8.15, 7.1, 7.94], [8.44, 3.19, 4.7], [10.9, 10.84, 1.3], [10.72, 2.8, 5.85], [4.49, 10.86, 5.19], [0.9, 1.24, 3.59], [3.7, 3.57, 5.89], [0.22, 6.92, 7.02]], "Sn": [[1.7, 10.95, 7.69], [6.89, 2.21, 2.59], [3.08, 5.6, 0.83], [10.64, 6.77, 0.74], [0.6, 0.69, 10.6], [9.13, 10.47, 6.38], [1.78, 5.93, 3.74], [6.3, 10.01, 4.17], [0.82, 8.39, 5.75], [5.33, 6.95, 3.23], [1.72, 3.24, 6.0], [5.01, 10.78, 7.21], [8.93, 5.8, 9.39], [8.84, 3.17, 6.76], [7.09, 8.81, 8.23], [7.0, 4.79, 4.81], [1.68, 2.56, 2.29], [8.0, 0.59, 9.4], [2.81, 8.88, 10.04], [9.23, 7.45, 3.71], [2.45, 10.92, 4.48], [6.02, 3.36, 10.75], [9.58, 2.94, 0.78], [10.03, 2.01, 4.03], [1.01, 9.42, 2.15], [1.44, 6.07, 8.49]]}}, "density": {"method": "The volume that VASP's r²SCAN+rVV10 gave after the learned potential's quench.", "known_error": "It was 4% from the measured density (root mean square) in 45 oxide glasses and dense films.", "g_per_cm3": 6.52}, "thermal_conductivity": {"method": "Calculated by the harmonic theory of Allen and Feldman, in r²SCAN+rVV10 without spin, by our plane-wave PAW DFT code. That relaxed the cell's atoms again at its volume, to 0.003 eV/Å, and found its force constants by perturbation theory, at 500 eV and Γ. They were interpolated to 4×4×4 wavevectors, with the long-ranged forces of the Born charges. A mode's diffusivity sums its couplings to the others by the heat flux, and we gave that sum's delta function a Gaussian's standard deviation of 1 meV, which is four spacings of the lower half of the modes. The modes have Bose–Einstein statistics, and the structure is frozen at every temperature. Anharmonicity, the long free paths of sound waves, any electrons' heat and a film's interfaces are left out.", "known_error": "It usually reads low, and it failed its check on films. For about 55 bulk oxide glasses at room temperature, it gave a median 0.8 of the measured value, and 0.65 to 1.1 for eight in ten. About a quarter of those were measured as diffusivities, which we multiplied by our own heat capacities. For 19 oxide and nitride films the median was 0.8 too, but that range was 0.5 to 1.6, and it predicted the changes between one laboratory's films no better than assuming none. In–Zn and In–Ga–Zn oxides read 0.45 to 0.75, and no oxide of Hf or Zr could be checked. Other temperatures are nearly unchecked, and the cold values can be much lower still, as Si₃N₄'s was at 100 K.", "at_300_k_w_per_m_k": 0.801, "along_x_y_and_z_at_300_k_w_per_m_k": [0.796, 0.736, 0.87], "by_temperature_w_per_m_k": {"100 K": 0.436, "150 K": 0.58, "200 K": 0.68, "250 K": 0.751, "300 K": 0.801, "400 K": 0.862, "500 K": 0.896, "600 K": 0.916}}, "dielectric_response": {"method": "Perturbation theory in r²SCAN+rVV10 by our DFT code, on a shifted 2×2×2 mesh, with the ions' part from the harmonic modes at Γ. One soft mode can dominate that part in a cell.", "known_error": "These weren't themselves checked against measurements. In 356 oxide cells both constants were a median 2% above those of a method in VASP, whose static constant erred by about 25% against measured oxides. That one was 1.6 to 1.8 times too high for five of nine films with much La or Zr, and only 0.4 to 0.6 of the four highest measured constants, those of Nb₂O₅, SrTa₂O₆, LaLuO₃ and a bismuth borate.", "electronic_dielectric_constant": 4.26, "static_dielectric_constant": 14.1, "mean_born_charges_e": {"Ga": 3.17, "In": 3.36, "O": -2.08, "Sn": 4.09}}, "notes_on_the_results": {"remarks": ["1 of the 6 melts showed Bragg peaks at first, and ended amorphous only when cooled again, faster."]}, "run_times": ["r²SCAN+rVV10 relaxation, perturbation theory with a field and Allen–Feldman sums in our DFT code (103 atoms): 724 s on 16 vCPUs (AMD EPYC)."]}